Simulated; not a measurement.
{"formula": "FeGeOTe", "space_group": "Pbcm", "property": "magnetic ground state among collinear orders", "method": {"name": "r²SCAN+rVV10", "program": "dft", "known_error": "On insulators without a U in our tests, it told rightly whether a magnet has a net moment or is an antiferromagnet in 124 of 135, missed measured ordered moments by 0.4 μB on average, and gave an order to 9 of 22 that really have none. Its competing phases and elements may have used any of our builds. Put on one zero, their energies agreed within 0.13 meV per atom in nine of ten, but about one magnetic run in fifty ended in another state."}, "notes": ["The moments are spins alone, and a site's is that within a sphere whose radius is about 0.4 of its atom's shortest bond.", "The values with spin–orbit coupling rest on a further run, with no atom moved and the spins started along c. All the others leave it out.", "The crystal's relaxation began in space group Pca2_1 with 16 atoms in the primitive cell, and ended within 0.03 Å of the higher symmetry of space group Pbcm.", "Without a U, the gap in r²SCAN+rVV10 of a compound with moments on an open d shell can be several times too narrow."], "caution": "Some of these results are doubtful; see the notes after them.", "values": {"magnetic_order": "antiferromagnetic", "kind_of_order_is_decided_in_this_method": true, "net_moment_μB_per_formula_unit": 0.0, "site_moments_μB": {"Fe": [3.23, -3.23]}, "with_spin_orbit": {"sizes_of_spin_moments_μB": {"Fe": 3.23}}, "without_it_on_the_same_k_points": {"sizes_of_spin_moments_μB": {"Fe": 3.23}}, "list_of_orders": [{"order": "the ground state's order (spins opposed in all of the Fe–Fe pairs at 2.87 Å, none at 3.04 Å, all at 4.07 Å, all at 4.28 Å and none at 8.49 Å)", "energy_meV_per_magnetic_atom": -16.1}, {"order": "spins opposed in all of the Fe–Fe pairs at 2.87 Å, none at 3.04 Å, all at 4.07 Å, all at 4.28 Å and all at 8.49 Å", "energy_meV_per_magnetic_atom": -15.3}, {"order": "spins opposed in half of the Fe–Fe pairs at 2.87 Å, none at 3.04 Å, half at 4.07 Å, half at 4.28 Å and none at 8.49 Å", "energy_meV_per_magnetic_atom": -11.8}, {"order": "spins opposed in half of the Fe–Fe pairs at 2.87 Å, none at 3.04 Å, half at 4.07 Å, half at 4.28 Å and all at 8.49 Å", "energy_meV_per_magnetic_atom": -9.1}, {"order": "parallel spins", "energy_meV_per_magnetic_atom": 0}]}, "structure": {"cell": {"a": 8.702, "b": 5.865, "c": 5.762}, "sites": [["Fe", "4c", 0.0437, 0.25, 0], ["Ge", "4d", 0.2893, 0.5616, 0.25], ["O", "4d", 0.0604, 0.5595, 0.25], ["Te", "4d", 0.3092, 0.0365, 0.25]], "relaxed_in": "r²SCAN+rVV10", "starting_structure": "a calculated one from the Open Quantum Materials Database"}, "ground_state": {"method": "r²SCAN+rVV10", "program": "dft", "energy_above_hull_meV_per_atom": 275}, "notes_on_the_results": {"notes": ["By their coarse meshes of k-points, the list's energies can be several meV off.", "Started from a learned potential's guess instead, DFT relaxes the crystal into another form, with space group Pca2_1 and 19.49 Å³ per atom, which is 55 meV per atom lower, and which the energy above the hull doesn't count. That form is antiferromagnetic, with moments of up to 3.12 μB within atomic spheres.", "Another structure of this formula, one from OQMD in space group Pnma, lies 41 meV per atom below the crystal.", "Spins are opposed in all of the Fe–Fe pairs at 2.88 Å and in none at 3.03 Å. The spins form alternating (001) layers, 2.9 Å apart. The pairs that O bridges at over 140° are Fe–O–Fe at 4.18 Å (147°), all opposed.", "This is the lowest state found from 17 collinear starts. The list's distances and energies, per Fe, are from rougher runs with fewer k-points, on the structure relaxed from parallel spins. With the two compared states relaxed and with the full k-points, this state lies 29 meV per Fe below parallel spins. The list leaves out further states, from +0.1 up. In the list, the states at −11.8, −9.1 and 0 are metals."]}}